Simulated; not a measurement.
{"formula": "NiRh2S4", "space_group": "Imma", "property": "plasma frequency and Fermi velocity", "method": {"name": "r²SCAN", "program": "The DFT code and BoltzTraP2 26.3.1", "known_error": "In our tests on 28 metals, its plasma frequencies missed the measured ones by 13% in the median and were mostly too high, most of all in the magnets Fe and FeSn, at 1.7 and 2.6 times the measured."}, "notes": ["BoltzTraP2 interpolated the bands from 1000 irreducible k-points. The sums over the Fermi surface are at 300 K, without spin–orbit coupling. The plasma frequency is Drude's, unscreened. All electrons are taken to have one mean free path λ, which isn't calculated. Correlations that make electrons heavier are left out."], "structure": {"cell": {"a": 6.806, "b": 6.888, "c": 9.663}, "sites": [["Ni", "4c", 0.25, 0.25, 0.25], ["Rh", "4a", 0, 0, 0], ["Rh", "4e", 0, 0.25, 0.6273], ["S", "8h", 0, 0.0221, 0.2442], ["S", "8i", 0.2343, 0.25, 0.0133]], "relaxed_in": "r²SCAN", "starting_structure": "a calculated one from the Alexandria database"}, "values": {"plasma_frequency_eV": 3.26, "rms_fermi_velocity_1e5_m_per_s": 3.83, "resistivity_times_mean_free_path_1e-16_ohm_m2": 19.5, "lowest_plasma_frequency_eV": 2.83, "highest_plasma_frequency_eV": 3.55, "resistivity_times_mean_free_path_along_best_axis_1e-16_ohm_m2": 16.8, "resistivity_times_mean_free_path_along_worst_axis_1e-16_ohm_m2": 23.7}, "ground_state": {"method": "r²SCAN", "program": "dft", "energy_above_hull_meV_per_atom": 79, "magnetic_order": "none"}, "notes_on_the_results": {"notes": ["The plasma frequency is 3.55 eV along b, 3.36 along a and 2.83 along c, with a root mean square of 3.26. On their own k-mesh, these sums have 0.45 states per eV and atom at the Fermi level.", "The resistivity times λ is 16.8 × 10⁻¹⁶ Ω m² along b, 19.3 along a and 23.7 along c, with a harmonic mean of 19.5.", "The remaining notes are on the crystal's structure and ground state.", "The crystal lies 79 meV per atom above another structure of this formula, one from the Materials Project in space group Fd-3m."]}, "run_times": {"this_property": ["r²SCAN single point with band energies, 7 runs (14 atoms, 192 k-points): from 12 s (bands at 64 k-points) to 67 s (bands at 1,000 k-points) on 16 vCPUs (Intel Xeon), summing to 4.5 min.", "BoltzTraP2, band interpolation and Boltzmann transport, 4 runs (14 atoms, 7 bands): from 3 s (64 irreducible k-points) to 6 s (1,000 irreducible k-points) on 4 vCPUs (AMD EPYC), summing to 16 s.", "Together these used 74 vCPU-minutes."]}}